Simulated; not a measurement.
{"formula": "KTlCaBr6", "space_group": "P-31c", "property": "orbital make-up of the electronic states", "method": {"name": "r²SCAN+rVV10, with Löwdin's projections of the states", "program": "our DFT code", "known_error": "In our tests on 61 crystals, our DFT code and VASP agreed within 0.05 eV on a centre and 1 point on a share nine times in ten, but another choice of orbitals often changes a share by 10 to 60% of itself, and typically moves a centre by 0.1 eV, or by 0.3 for an early metal's d and 0.7 for a metal's p."}, "notes": ["Our DFT code projects the states on free atoms' orbitals, made orthogonal by Löwdin's method, and our own script averages over energy, so counts and shares are approximate.", "A shell's centre is the mean energy of the middle 80% of its filled states, over all its element's atoms, and its marks are the means around their 10% and 90% points. Its count includes its share of the bonds, so a formally empty shell has one too.", "Energies are from the valence-band top, and states are counted down to −17 eV. A shell may have gaps between its marks, so its centre is a mean and needn't be a level. Weight in a distant band can pull a mark far out, and the centre too.", "The shares of the highest filled and the lowest empty state are means over any states that are degenerate with them. Those within 0.3 eV can differ, since a flatter band nearby can outweigh that state.", "The rest of the states lies in shells that aren't named, such as most elements' outer s, or in no orbital, as between the atoms. Most metals' empty p shells aren't projected on, so their neighbours' counts and shares take in part of that weight.", "The empty d shell of Ca is projected on for the shares, and not for the counts.", "The d shell of Ca is wide enough to take in part of the neighbours' states, so its weight in the filled states can be too high.", "These states are calculated without spin–orbit coupling, which would split Br 4p and Tl 6p.", "The remaining notes are on the crystal's structure and ground state.", "The gap of a halide in r²SCAN+rVV10 is typically 25 to 35% too narrow, by our tests."], "values": {"filled_shells": {"K 3p": {"electrons_per_atom": 6.0, "centre_eV": -11.58, "lower_mark_eV": -11.6, "upper_mark_eV": -11.6}, "Tl 6s": {"electrons_per_atom": 1.1, "centre_eV": -5.23, "lower_mark_eV": -10.2, "upper_mark_eV": -5.1}, "Tl 6p": {"electrons_per_atom": 1.4, "centre_eV": null, "lower_mark_eV": null, "upper_mark_eV": -1.9}, "Br 4p": {"electrons_per_atom": 5.5, "centre_eV": -0.92, "lower_mark_eV": -2.3, "upper_mark_eV": -0.2}}, "shares_within_0.3_eV_of_the_valence_band_top_percent": {"Br 4p": 98, "Ca 3d": 1, "the rest": 1}, "shares_within_0.3_eV_of_the_conduction_band_bottom_percent": {"Br 4p": 52, "Tl 6s": 40, "Ca 3d": 3, "the rest": 5}, "shares_of_the_highest_filled_state_percent": {"Br 4p": 99}, "shares_of_the_lowest_empty_state_percent": {"Br 4p": 45, "Tl 6s": 38, "Ca 3d": 3, "the rest": 14}}, "structure": {"cell": {"a": 7.284, "c": 13.709}, "sites": [["K", "2b", 0, 0, 0], ["Tl", "2c", "1/3", "2/3", 0.25], ["Ca", "2d", "2/3", "1/3", 0.25], ["Br", "12i", 0.0122, 0.3745, 0.1315]], "relaxed_in": "r²SCAN+rVV10", "starting_structure": "a calculated one from the Alexandria database"}, "ground_state": {"method": "r²SCAN+rVV10", "program": "our DFT code", "energy_above_hull_meV_per_atom": 24, "magnetic_order": "none"}, "notes_on_the_results": {"notes": ["Part of Tl 6p lies far down, among the s bands, which pull its lower mark down to −13.3 eV, and can pull its centre too, which comes out at −5.59 eV, so neither is given as a value.", "The highest energy at which K 3p holds most of the states is −11.55 eV, and the next band begins 1.30 eV above that."]}, "run_times": {"this_property": ["Our DFT code, r²SCAN+rVV10 single point with density of states, 2 runs (18 atoms, 48 k-points, 324-point k-mesh for the density of states): 20 to 59 s each on 16 vCPUs (Intel Xeon).", "Of these, the runs added for the analysis of the shells (methods run: r²SCAN+rVV10) used 16 vCPU-minutes.", "Of these, the runs added for the analysis of the band edges (methods run: r²SCAN+rVV10) used 5.3 vCPU-minutes.", "A calculation may also rest on runs that weren't added for it."]}}